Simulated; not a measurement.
{"formula": "Sr2SnTe3", "space_group": "Immm", "property": "Seebeck coefficient against doping and temperature", "of": {"carriers": "holes"}, "method": {"name": "Boltzmann equation at a constant relaxation time, on r²SCAN's bands with spin–orbit coupling and without rVV10", "program": "The DFT code and BoltzTraP2 26.3.1", "known_error": "In our only tests with gaps over 1 eV in r²SCAN, on three oxides and TiCoSb, whose gaps reach 2.2 eV, it fell short of all 14 measured coefficients, typically by a third."}, "notes": ["BoltzTraP2 interpolated the bands from 657 k-points that symmetry leaves distinct, and misses further points near the edges by about 1 meV.", "Each mass is that of one parabolic band with as many holes and the same conductivity or Seebeck coefficient.", "While one sign of carrier conducts, the coefficient depends on how the relaxation time changes with energy, and not on its length. The second set of values has scattering in proportion to the density of states, which in doped crystals missed measurements by more, nearly always falling short, and sometimes had the wrong sign.", "The highest power factor is sought among the dopings of 10¹⁷ to 10²¹ per cm³ that give the coefficient the carriers' own sign, and leave the Fermi level within 0.5 eV of the gap.", "Doping only moves the Fermi level in the static crystal's bands, which is crude at 10²¹ per cm³. Phonon drag and polarons are left out, and whether the crystal can be so doped or so heated isn't calculated.", "The remaining notes are on the crystal's structure and ground state.", "The gap in r²SCAN+rVV10 is typically 20 to 30% too narrow, by our tests."], "caution": "Some of these results are doubtful; see the notes after them.", "structure": {"cell": {"a": 4.647, "b": 6.563, "c": 13.991}, "sites": [["Sr", "4i", 0, 0, 0.333], ["Sn", "2a", 0, 0, 0], ["Te", "2d", 0.5, 0, 0.5], ["Te", "4j", 0.5, 0, 0.1608]], "relaxed_in": "r²SCAN+rVV10", "starting_structure": "a calculated one from the Alexandria database"}, "values": {"net_doping_per_cm3": [1e+18, 1e+19, 1e+20, 1e+21], "seebeck_coefficient_microvolt_per_K": {"300 K": [624, 426, 233, 40], "600 K": [678, 480, 281, 75], "900 K": [687, 504, 305, 101]}, "seebeck_coefficient_with_scattering_by_density_of_states_microvolt_per_K": {"300 K": [585, 389, 208, 46], "600 K": [667, 469, 272, 61], "900 K": [642, 491, 292, 79]}, "seebeck_coefficient_by_axis_microvolt_per_K": {"a": {"300 K": [603, 404, 204, 59], "600 K": [685, 487, 292, 149], "900 K": [747, 562, 367, 196]}, "b": {"300 K": [628, 430, 236, 39], "600 K": [679, 480, 281, 70], "900 K": [683, 501, 301, 93]}, "c": {"300 K": [554, 356, 165, 58], "600 K": [663, 465, 275, 163], "900 K": [751, 555, 362, 200]}}, "conductivity_over_relaxation_time_1e18_per_ohm_m_s": {"300 K": [0.073, 0.73, 7.2, 67], "600 K": [0.068, 0.68, 6.8, 58], "900 K": [0.06, 0.59, 5.9, 49]}, "conductivity_over_relaxation_time_by_axis_1e18_per_ohm_m_s": {"a": {"300 K": [0.0062, 0.062, 0.6, 3.7], "600 K": [0.0051, 0.051, 0.5, 4.7], "900 K": [0.0053, 0.052, 0.52, 5.6]}, "b": {"300 K": [0.2, 2.0, 20, 190], "600 K": [0.19, 1.9, 19, 160], "900 K": [0.17, 1.7, 17, 130]}, "c": {"300 K": [0.009, 0.089, 0.74, 3.2], "600 K": [0.0056, 0.056, 0.52, 4.5], "900 K": [0.0054, 0.053, 0.53, 5.5]}}, "undoped_seebeck_coefficient_microvolt_per_K": {"900 K": -358}, "undoped_seebeck_coefficient_with_scattering_by_density_of_states_microvolt_per_K": {"900 K": -638}, "undoped_seebeck_coefficient_by_axis_microvolt_per_K": {"a": {"900 K": -224}, "b": {"900 K": -372}, "c": {"900 K": 635}}, "undoped_conductivity_over_relaxation_time_1e18_per_ohm_m_s": {"900 K": 0.012}, "undoped_conductivity_over_relaxation_time_by_axis_1e18_per_ohm_m_s": {"a": {"900 K": 0.00093}, "b": {"900 K": 0.036}, "c": {"900 K": 0.00038}}, "undoped_carriers_of_each_sign_per_cm3": {"900 K": 5.8e+16}, "fermi_level_below_the_valence_band_top_eV": {"300 K": [-0.12, -0.06, 0.0, 0.14], "600 K": [-0.3, -0.18, -0.05, 0.13], "900 K": [-0.49, -0.31, -0.12, 0.11]}, "conductivity_mass_in_electron_masses": {"300 K": [0.39, 0.39, 0.39, 0.42], "600 K": [0.41, 0.41, 0.42, 0.49], "900 K": [0.47, 0.47, 0.48, 0.58]}, "seebeck_mass_in_electron_masses": {"300 K": [2.8, 2.8, 2.7, 1.3], "600 K": [2.1, 2.1, 2.0, 1.3], "900 K": [1.7, 1.7, 1.6, 1.2]}, "highest_power_factor_over_relaxation_time_1e10_W_per_m_K2_s": {"300 K": 46, "600 K": 68, "900 K": 75}, "doping_at_that_power_factor_per_cm3": {"300 K": 3e+20, "600 K": 3e+20, "900 K": 4e+20}, "seebeck_coefficient_at_that_power_factor_microvolt_per_K": {"300 K": 159, "600 K": 183, "900 K": 190}, "gap_of_these_bands_eV": 1.31}, "ground_state": {"method": "r²SCAN+rVV10", "program": "dft", "energy_above_hull_meV_per_atom": 38, "magnetic_order": "none"}, "notes_on_the_results": {"notes": ["The undoped crystal's own electrons and holes change the coefficient by 10 μV/K or more up to 10¹⁸ per cm³ at 900 K, and the second set's often at heavier doping and lower temperature too. Those values hang on the gap, and on giving electrons and holes the same relaxation time. r²SCAN usually makes a gap too narrow. HSE06 gives these bands a gap of 1.56 eV.", "The bands have a gap of 1.31 eV, against a gap of 1.37 eV without spin–orbit coupling.", "Within 0.3 eV of their top, the valence bands have maxima at the zone-boundary point k = (0, 0.5, 0.5) (2 valleys), at a point near k = (0.2, 0, 0.01) (2 valleys, 0.20 eV lower) and at a point near k = (0, 0, 0.45) (2 valleys, 0.24 eV lower). Here k is in the reciprocal axes of the conventional cell. Valleys with a barrier of under 15 meV between them count as one.", "The undoped values hang on the gap, and the coefficient above all on the assumption that electrons and holes have the same relaxation time. At 900 K they hold only for a perfect crystal, since a real one's defects can outnumber so few carriers. At 300 and 600 K the gap is too wide for the sums to give them.", "The values without an axis are for grains of all orientations side by side. It can conduct under 5% as well along a and along c as it does at best, so the coefficient there is of little use, and a few carriers of the other sign can set it."]}, "run_times": {"this_property": ["r²SCAN single point, 2 runs (6 atoms): 6 s (48 k-points) and 11 s (200 k-points) on 4 vCPUs (AMD EPYC).", "r²SCAN single point with band energies, 4 runs (6 atoms, 48 k-points): from 9 s (bands at 30 k-points) to 18 s (bands at 80 k-points) on 4 vCPUs (AMD EPYC), summing to 50 s.", "r²SCAN+SOC single point with band energies, 4 runs (6 atoms, 48 k-points): from 12 s (bands at 40 k-points) to 66 s (bands at 261 k-points) on 16 vCPUs (Intel Xeon), summing to 2.5 min.", "BoltzTraP2, band interpolation and Boltzmann transport (6 atoms, 7 bands, 657 irreducible k-points): 18 s on 4 vCPUs (Intel Xeon).", "BoltzTraP2, band interpolation and search for valleys (6 atoms, 7 bands, 657 irreducible k-points): 16 s on 4 vCPUs (Intel Xeon).", "Together these used 46 vCPU-minutes."]}}